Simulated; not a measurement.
{"formula": "Mg2Al2Se5", "space_group": "P-3m1", "property": "point defect", "of": {"defect": "Mn on Mg's site"}, "method": {"name": "r²SCAN+rVV10 supercell at one k-point, searched from several starting structures in PBEsol, corrected for its size, and set against HSE06's band edges", "program": "VASP 6.6.1, with our DFT code for the band edges and the permittivity, and pydefect 0.10.1 for the correction", "known_error": "Twenty-nine levels of Ti to Cu, nearly all in tetrahedral semiconductors, were 0.2 eV from measured ones on average, but both in gaps of over 3.5 eV were 0.8 too high; formation energies were 0.5 eV off for Schottky and Frenkel pairs, nearly all in halides, and a like calculation of neutral oxygen vacancies was 0.8 eV off."}, "notes": ["Charges from +3 to −1 were calculated, in a supercell of 63 atoms whose images lie 10.2 Å apart. There, at one mean-value k-point, away from Γ, VASP relaxed 28 defect structures with PBEsol, and then, with r²SCAN+rVV10, the best at each charge that the defect held. A relaxation stops, often at its first step in the second functional, once it is predicted to gain under 4 meV more in the first or 8 meV in the second, and that gain is counted. One that runs out of steps may have up to 50 meV left. The size correction (after Kumagai and Oba) uses a static permittivity of 7.3 to 10.5 by axis.", "The remaining notes are on the crystal's structure and ground state.", "The gap in r²SCAN+rVV10 is typically 20 to 30% too narrow, by our tests."], "caution": "Some of these results are doubtful; see the notes after them.", "values": {"host_band_gap_eV": 2.13, "stable_charges": [2, 1, 0], "transition_levels": [{"charges": "+2/+1", "above_valence_band_eV": 0.21, "below_conduction_band_eV": 1.92}, {"charges": "+1/0", "above_valence_band_eV": 0.56, "below_conduction_band_eV": 1.57}], "formation_energy_with_fermi_level_at_valence_band_top_eV": {"+3": -0.1, "+2": -0.66, "+1": -0.45, "0": 0.11}, "formation_energy_with_fermi_level_in_mid_gap_eV": 0.11, "growth_for_these_energies": {"favours_the_defect": "most", "chemical_potentials_from_elements_at_0_K_eV": {"Mn": -0.35, "Mg": -1.44}, "in_equilibrium_with": ["the phases into which the crystal would decompose, in its place", "solid MgSe from the Materials Project", "solid MnSe from the Materials Project"]}, "unpaired_electrons": {"+2": 3, "+1": 4, "0": 5}, "capture_of_a_carrier": {"charge_before": 1, "captures": "electron", "zero_phonon_line_eV": 1.57, "relaxation_energy_eV": 0.44, "mean_phonon_energy_meV": 28, "huang_rhys_factor": null, "classical_barrier_to_nonradiative_capture_eV": null, "emission_peak_if_radiative_eV": 1.14, "emission_width_at_300_K_eV": 0.37}}, "structure": {"cell": {"a": 3.873, "c": 16.034}, "sites": [["Mg", "2d", "1/3", "2/3", 0.099], ["Al", "2d", "1/3", "2/3", 0.67], ["Se", "1a", 0, 0, 0], ["Se", "2d", "1/3", "2/3", 0.3956], ["Se", "2d", "1/3", "2/3", 0.8126]], "relaxed_in": "r²SCAN+rVV10", "starting_structure": "a calculated one from the Materials Project"}, "ground_state": {"method": "r²SCAN+rVV10", "program": "our DFT code", "energy_above_hull_meV_per_atom": 17, "magnetic_order": "none"}, "notes_on_the_results": {"notes": ["Aligned by the mean electrostatic potential, HSE06's valence-band top lies 0.30 eV below r²SCAN+rVV10's, and its conduction-band bottom 0.02 eV above r²SCAN+rVV10's, whose gap is 1.81 eV with the supercell's settings. Unless it is said below, a deep level stays put while those edges move, so its depth changes by that edge's shift.", "At a charge of +2, with three unpaired electrons and 87% of the atoms' spin on one Mn, it has 6 Se at 2.54 Å, where Mg had 6 Se at 2.65 to 2.74 Å. At a charge of +1, with four unpaired electrons and 92% of the atoms' spin on one Mn, it has 6 Se at 2.55 to 2.79 Å, where Mg had 6 Se at 2.65 to 2.74 Å. At a charge of 0, with five unpaired electrons and 96% of the atoms' spin on one Mn, it has 6 Se at 2.66 to 2.75 Å, where Mg had 6 Se at 2.65 to 2.74 Å.", "These energies put the crystal 17 meV per atom above its competing phases of other formulas, which is within the functional's error, so it is taken as level with them, which narrows the chemical potentials' range or fixes them.", "At a charge of +1 the defect can capture an electron from the conduction-band bottom, which frees 1.57 eV. The atoms then move, by 3.1 amu^½ Å in mass-weighted distance, and give 0.44 eV to phonons, so the emission peaks at 1.14 eV. Of that relaxation, 0.12 eV is the correction for the cell's size, mostly for the ions' polarisation beyond it. The motion and its forces are only those within the cell. By the forces that set off that motion, the phonons' mean energy is 28 meV. That makes the band 0.26 eV wide at half its height in the cold, and 0.37 eV at 300 K. The classical barrier to capture and the Huang–Rhys factor are too sensitive to the small forces that were left on the initial structure to be given. Any error in HSE06's gap passes into these energies. Stiff modes rule the phonons' mean energy, so a Huang–Rhys factor made from it would be a lower bound. This isn't the light of a transition within Mn's own d or f shells, which wasn't calculated. In our tests in GaN, this method's emission peaks were 0.15 to 0.9 eV too low.", "Where Mn has a partly filled d or f shell, its levels are less sure, since r²SCAN misplaces such a shell. That near the valence-band top, and at so high a charge, (+2/+1) may not lie in the gap at all, given the error of the correction for the cell's size.", "Elemental Mn is taken as antiferromagnetic, body-centred cubic δ-Mn. That came out below α-Mn, the real form at room temperature, in the collinear magnetic orders that we calculated. With the Fermi level less than 0.45 eV above the valence-band top its energy is below zero, so it would form until it had pushed the Fermi level back.", "At a charge of +3, where it isn't stable, the last carriers may be the band's own, which only so small a cell holds near the defect. The level (+2/+1) lies inside r²SCAN's own valence band, and would leave the gap if it moved with that edge to HSE06's. Only the nearest neighbours are listed, so longer bonds may be left out."]}, "run_times": {"this_property": ["Our DFT code, r²SCAN single point, 2 runs (9 atoms): 9 s (72 k-points) and 9 s (225 k-points) on 4 vCPUs (AMD EPYC).", "Our DFT code, r²SCAN single point with band energies, 2 runs (9 atoms, 72 k-points): 9 s (bands at 3 k-points) and 12 s (bands at 55 k-points) on 4 vCPUs (AMD EPYC).", "Our DFT code, HSE06 single point with band energies (9 atoms, 72 k-points, bands at 1 k-point): 37 s on 16 vCPUs (AMD EPYC).", "Our DFT code, r²SCAN single point with band energies (9 atoms, 144 k-points, bands at 4 k-points): 7 s on 4 vCPUs (AMD EPYC).", "Our DFT code, r²SCAN DFPT Γ-point phonons, permittivity and Born charges with their ground state (9 atoms, 98 k-points, 300-point k-mesh for the density and further k-points of its own for the field's response): 44 s on 16 vCPUs (AMD EPYC).", "pydefect, finite-size charge corrections, 31 runs: 2 to 4 s each on 4 vCPUs (AMD EPYC), summing to 1.7 min.", "Its runs, timed or not, include those on the perfect crystal, and any on an element, but not those behind its hull of competing phases."]}}